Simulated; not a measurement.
{"formula": "Ti2Ni2SnSb", "space_group": "I-42d", "property": "band gap", "method": {"name": "HSE06, without phonons or spin–orbit coupling", "program": "dft", "known_error": "In our tests HSE06 closed several narrow gaps, of up to 0.3 eV, and an optical one of 0.75 eV. A zero can also be false where the real crystal has a lower symmetry."}, "structure": {"cell": {"a": 5.903, "c": 11.816}, "sites": [["Ti", "8c", 0, 0, 0.2479], ["Ni", "8d", 0.2546, 0.25, 0.125], ["Sn", "4a", 0, 0, 0], ["Sb", "4b", 0, 0, 0.5]], "relaxed_in": "r²SCAN", "starting_structure": "a guess, made by putting other elements into another crystal's structure, and relaxing or resizing it with learned potentials"}, "values": {"band_gap_eV": 0.0, "band_gap_with_spin_orbit_eV": null}, "ground_state": {"method": "r²SCAN", "program": "dft", "energy_above_hull_meV_per_atom": 10, "band_gap_eV": 0.0, "band_gap_with_spin_orbit_eV": 0.0, "magnetic_order": "none"}, "notes_on_the_results": {"notes": ["HSE06 with spin–orbit coupling wasn't run, since so plain a metal would have no gap with it either."]}, "run_times": {"this_property": ["HSE06 single point with band energies (12 atoms, 75 k-points, bands at 6 k-points): 43 s on 16 vCPUs (AMD EPYC)."]}}